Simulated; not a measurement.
{"formula": "K2SnS6O21", "space_group": "P-3", "property": "Bader charges", "method": {"name": "r²SCAN, with Bader's analysis of the density", "program": "our DFT code", "known_error": "In our tests on over 100 crystals, our DFT code's and VASP's mean charges of an element differed by 0.01 e in the median, and by about 0.3 e at most, in perchlorates, where our DFT code's match a calculation with all the electrons."}, "notes": ["Sites are numbered by element in the order of the structure's list, and are given only where an element's atoms differ by 0.05 e or more.", "A Bader charge is not an oxidation state: in a salt it's usually smaller, and in an alloy it also counts how the atoms share the space.", "Our own script averages the atoms' charges, and gives any maximum of the density on a bond between two like atoms of a non-metal or metalloid to those atoms.", "The values leave out spin–orbit coupling.", "The remaining notes are on the crystal's structure and ground state.", "The gap in r²SCAN is typically 20 to 30% too narrow, by our tests."], "structure": {"cell": {"a": 9.907, "c": 10.766}, "sites": [["K", "2d", "1/3", "2/3", 0.0591], ["K", "2d", "1/3", "2/3", 0.636], ["Sn", "2c", 0, 0, 0.2595], ["S", "6g", 0.0574, 0.3372, 0.8437], ["S", "6g", 0.1669, 0.8096, 0.3528], ["O", "6g", 0.0024, 0.6658, 0.2995], ["O", "6g", 0.0495, 0.6553, 0.0724], ["O", "6g", 0.053, 0.1836, 0.8557], ["O", "6g", 0.063, 0.1894, 0.3712], ["O", "6g", 0.1505, 0.4342, 0.2602], ["O", "6g", 0.1818, 0.7529, 0.4704], ["O", "6g", 0.2133, 0.4648, 0.8381]], "relaxed_in": "r²SCAN", "starting_structure": "a calculated one from the Materials Project"}, "values": {"mean_charges_e": {"K": 0.93, "Sn": 2.73, "S": 3.97, "O": -1.35}, "charges_of_unlike_sites_e": {"O1": -1.28, "O2": -1.36, "O3": -1.37, "O4": -1.36, "O5": -1.37, "O6": -1.37, "O7": -1.37}, "mean_basin_volumes_Å3": {"K": 20.5, "Sn": 9.6, "S": 3.9, "O": 17.3}}, "ground_state": {"method": "r²SCAN", "program": "our DFT code", "energy_above_hull_meV_per_atom": 0, "magnetic_order": "none"}, "notes_on_the_results": {"notes": ["The basins leave out 4% of the cell, where the density is under 0.001 electrons per bohr³."]}, "run_times": {"this_property": ["Our DFT code, r²SCAN single point with Bader charges (60 atoms, 4×4×4 k-mesh): 55 s on 16 vCPUs (AMD EPYC)."]}}